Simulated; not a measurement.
{"formula": "Cs2H2Cl3F", "space_group": "Fmm2", "property": "electric field gradients and quadrupole couplings", "method": {"name": "r²SCAN+rVV10", "program": "dft", "known_error": "In our tests on 74 crystals, 83 quadrupole couplings of various elements lay typically 10% from the measured ones, and within 25% four times in five, though small ones can be far off."}, "notes": ["The gradients are for atoms at rest. Vzz is the tensor's principal value of largest size. A coupling is the size of eQVzz/h, for the isotope's tabulated quadrupole moment Q (Stone, IAEA, INDC(NDS)-0833, 2021). A site's number counts its element's sites in the structure's order.", "Our tests had no ²H.", "The remaining notes are on the crystal's structure and ground state.", "The gap of a halide in r²SCAN+rVV10 is typically 25 to 35% too narrow, by our tests."], "values": {"sites": {"Cs": {"Vzz_1e21_V_per_m2": 5.92, "asymmetry": 0.04, "isotope": "133Cs", "quadrupole_coupling_size_MHz": 0.491, "highest_NQR_line_MHz": 0.105}, "H1": {"Vzz_1e21_V_per_m2": 2.5, "asymmetry": 0.0, "isotope": "2H", "quadrupole_coupling_size_MHz": 0.172, "highest_NQR_line_MHz": 0.129}, "H2": {"Vzz_1e21_V_per_m2": 0.6, "asymmetry": 0.0, "isotope": "2H", "quadrupole_coupling_size_MHz": 0.042, "highest_NQR_line_MHz": 0.031}, "Cl1": {"Vzz_1e21_V_per_m2": 5.2, "asymmetry": 0.34, "Vzz_axis": "along c (towards a neighbouring H)", "isotope": "35Cl", "quadrupole_coupling_size_MHz": 10.3, "highest_NQR_line_MHz": 5.23}, "Cl2": {"Vzz_1e21_V_per_m2": 12.2, "asymmetry": 0.01, "Vzz_axis": "along b (towards a neighbouring H)", "isotope": "35Cl", "quadrupole_coupling_size_MHz": 24.1, "highest_NQR_line_MHz": 12.0}, "F": {"Vzz_1e21_V_per_m2": 18.8, "asymmetry": 0.0}}}, "structure": {"cell": {"a": 8.577, "b": 9.856, "c": 10.205}, "sites": [["Cs", "8b", 0.25, 0.25, 0], ["H", "4a", 0, 0, 0.1946], ["H", "4a", 0, 0, 0.7469], ["Cl", "4a", 0, 0, 0.3762], ["Cl", "8c", 0, 0.1569, 0.7498], ["F", "4a", 0, 0, 0.0978]], "relaxed_in": "r²SCAN+rVV10", "starting_structure": "a calculated one from the Open Quantum Materials Database"}, "ground_state": {"method": "r²SCAN+rVV10", "program": "dft", "energy_above_hull_meV_per_atom": 23, "magnetic_order": "none"}, "notes_on_the_results": {"notes": ["By Löwdin's projections, Cl1's p orbital along the axis of Vzz holds 1.78 electrons, and the two across it 1.87 each on average; Cl2's p orbital along the axis of Vzz holds 1.62 electrons, and the two across it 1.88 each on average. These counts move charge from anions to cations, so they compare only between sites with like neighbours, and to about 0.03 electron. In our tests such counts followed large changes of a gradient, but not always those of about 10%."]}, "run_times": {"this_property": ["r²SCAN+rVV10 single point with electric field gradients (8 atoms, 6×6×6 k-mesh): 30 s on 4 vCPUs (Intel Xeon).", "r²SCAN+rVV10 single point (8 atoms, 6×6×6 k-mesh): 36 s on 4 vCPUs (Intel Xeon).", "Together these used 4.4 vCPU-minutes."]}}